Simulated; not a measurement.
{"series": "Pairs of H in oxygen vacancies in amorphous In–Ga–Zn oxide (In:Ga:Zn = 3:1:2)", "what_changes": "the site, named by the metals about the O that was taken out", "about": "These values are gathered from the members' own records, and the series may have further members that aren't given here. A pair of members is compared in the methods that have both. The methods disagree on it if two put it in opposite orders, each by more than any stated margin, and it's otherwise too close to tell if one is within that margin. Signs are counted likewise. A percentage is null where the mean size is within the margin. Agreement between methods doesn't show that they're right.", "quantities": [{"quantity": "the level (+2/0) from the conduction edge, in eV", "methods_and_checks": ["Plane-wave PAW DFT, in periodic amorphous cells of about 72 metal atoms that a learned potential quenched and r²SCAN relaxed. r²SCAN found the structures, and the hybrids are single points there. DD-PBE0 has 1/ε∞ of exact exchange, and HISS is a double range-separated hybrid. \"HSE06, relaxed\" is no single point, but has each structure converged again in HSE06. At each charge DFT relaxed starting structures about the site, and for a full shell that stayed there a learned potential proposed more. The lowest form at the site was taken, which needn't be the lowest in the cell. Where hops were searched, it then settled, step by step, into any lower minimum that it reaches with its electrons kept, either over less than 0.2 eV or, if that minimum is no hop away, by a way no higher than its lowest hop. Values are for the settled form unless they say otherwise. At charge 0 only forms with both H on metals were searched, and others may lie lower. At +2, which was searched less widely, the pair is H₂, or one H on metal with a hydroxyl near it. A formation energy has the Fermi level at the conduction edge, counts O from ½O₂ and H from ½H₂ at rest, and has Kumagai and Oba's correction for a charge's images. A level (q/q′) is the Fermi level at which those charges tie. Levels are counted from the same method's conduction edge in the perfect cell, with its atoms at rest, so a negative one is in the gap and a positive one in the band. A site that has no such form, as one that traps nothing, has no value. From each method's conduction edge, 29 levels lay on average 0.57 eV higher in r²SCAN than in the RPA with G₀W₀'s edge, and 0.40 higher in HSE06 (19 and 14% of G₀W₀'s gap). DD-PBE0's and HISS's differed from the RPA's by 2 and 5% of it (root mean squares), though their gaps are 17% wider. In a larger sample r²SCAN's offset from the RPA was about 60% greater in Ga₂O₃ than in In-rich films, and HSE06's 35% (from seven and eight levels), so both probably understate a fall in levels with Ga. Shallow forms may ionise in a larger cell, and are commonest in films with little Ga. We found no measured thermodynamic level or formation energy of this defect in an amorphous film, so those and their trends with composition are unchecked. HSE06's gap of amorphous InGaZnO₄ is 21% under measured ones, and DD-PBE0's and HISS's are 8 to 9% over."], "members": [{"member": "cell 1, site 154 (InGaZn2)", "r²SCAN": 1.24, "HSE06": 1.09, "DD-PBE0": 0.75, "HISS": 0.72, "HSE06, relaxed": 1.05}, {"member": "cell 2, site 145 (In2Ga)", "r²SCAN": 0.93, "HSE06": 0.88, "DD-PBE0": 0.55, "HISS": 0.61, "HSE06, relaxed": 0.86}, {"member": "cell 3, site 135 (In2Ga)", "r²SCAN": 0.89, "HSE06": 0.77, "DD-PBE0": 0.43, "HISS": 0.47, "HSE06, relaxed": 0.73}, {"member": "cell 4, site 73 (In2GaZn)", "note": "Its defect led to a lower form of the cell.", "r²SCAN": 1.21, "HSE06": 1.17, "DD-PBE0": 0.84, "HISS": 0.94, "HSE06, relaxed": 1.12}, {"member": "cell 5, site 86 (In4)", "r²SCAN": 0.68, "HSE06": 0.58, "DD-PBE0": 0.25, "HISS": 0.33, "HSE06, relaxed": 0.54}, {"member": "cell 6, site 148 (InZn2)", "r²SCAN": 0.99, "HSE06": 0.84, "DD-PBE0": 0.5, "HISS": 0.47, "HSE06, relaxed": 0.8}, {"member": "cell 7, site 103 (In4)", "r²SCAN": 1.01, "HSE06": 0.86, "DD-PBE0": 0.52, "HISS": 0.5, "HSE06, relaxed": 0.81}], "agreement": {"margin": 0.05, "all methods": {"on_each_member's_sign": {"agree": 7, "disagree": 0}, "on_each_pair's_order": {"agree": 14, "disagree": 2, "too_close_to_tell": 5}}, "HSE06 against r²SCAN": {"on_each_member's_sign": {"agree": 7, "disagree": 0}, "on_each_pair's_order": {"agree": 16, "disagree": 0, "too_close_to_tell": 5}, "mean_difference": -0.109, "mean_absolute_difference_as_percent_of_the_mean_size": 10.9, "mean_absolute_difference_in_changes_between_members_as_percent_of_their_mean_size": 24.2}, "DD-PBE0 against r²SCAN": {"on_each_member's_sign": {"agree": 7, "disagree": 0}, "on_each_pair's_order": {"agree": 16, "disagree": 0, "too_close_to_tell": 5}, "mean_difference": -0.444, "mean_absolute_difference_as_percent_of_the_mean_size": 44.7, "mean_absolute_difference_in_changes_between_members_as_percent_of_their_mean_size": 26.7}, "HISS against r²SCAN": {"on_each_member's_sign": {"agree": 7, "disagree": 0}, "on_each_pair's_order": {"agree": 14, "disagree": 2, "too_close_to_tell": 5}, "mean_difference": -0.416, "mean_absolute_difference_as_percent_of_the_mean_size": 41.9, "mean_absolute_difference_in_changes_between_members_as_percent_of_their_mean_size": 54.6}, "HSE06, relaxed against r²SCAN": {"on_each_member's_sign": {"agree": 7, "disagree": 0}, "on_each_pair's_order": {"agree": 16, "disagree": 1, "too_close_to_tell": 4}, "mean_difference": -0.149, "mean_absolute_difference_as_percent_of_the_mean_size": 15.0, "mean_absolute_difference_in_changes_between_members_as_percent_of_their_mean_size": 26.7}}}, {"quantity": "the level (+2/0) from the conduction edge once each charge has made the most downhill of its lowest few hops, if any, in eV", "methods_and_checks": ["Plane-wave PAW DFT, in periodic amorphous cells of about 72 metal atoms that a learned potential quenched and r²SCAN relaxed. r²SCAN found the structures, and the hybrids are single points there. DD-PBE0 has 1/ε∞ of exact exchange, and HISS is a double range-separated hybrid. \"HSE06, relaxed\" is no single point, but has each structure converged again in HSE06. At each charge DFT relaxed starting structures about the site, and for a full shell that stayed there a learned potential proposed more. The lowest form at the site was taken, which needn't be the lowest in the cell. Where hops were searched, it then settled, step by step, into any lower minimum that it reaches with its electrons kept, either over less than 0.2 eV or, if that minimum is no hop away, by a way no higher than its lowest hop. Values are for the settled form unless they say otherwise. At charge 0 only forms with both H on metals were searched, and others may lie lower. At +2, which was searched less widely, the pair is H₂, or one H on metal with a hydroxyl near it. A formation energy has the Fermi level at the conduction edge, counts O from ½O₂ and H from ½H₂ at rest, and has Kumagai and Oba's correction for a charge's images. A level (q/q′) is the Fermi level at which those charges tie. Levels are counted from the same method's conduction edge in the perfect cell, with its atoms at rest, so a negative one is in the gap and a positive one in the band. A site that has no such form, as one that traps nothing, has no value. From each method's conduction edge, 29 levels lay on average 0.57 eV higher in r²SCAN than in the RPA with G₀W₀'s edge, and 0.40 higher in HSE06 (19 and 14% of G₀W₀'s gap). DD-PBE0's and HISS's differed from the RPA's by 2 and 5% of it (root mean squares), though their gaps are 17% wider. In a larger sample r²SCAN's offset from the RPA was about 60% greater in Ga₂O₃ than in In-rich films, and HSE06's 35% (from seven and eight levels), so both probably understate a fall in levels with Ga. Shallow forms may ionise in a larger cell, and are commonest in films with little Ga. We found no measured thermodynamic level or formation energy of this defect in an amorphous film, so those and their trends with composition are unchecked. HSE06's gap of amorphous InGaZnO₄ is 21% under measured ones, and DD-PBE0's and HISS's are 8 to 9% over."], "members": [{"member": "cell 1, site 154 (InGaZn2)", "r²SCAN": 1.24, "HSE06": 1.09, "DD-PBE0": 0.75, "HISS": 0.72, "HSE06, relaxed": 1.05}, {"member": "cell 2, site 145 (In2Ga)", "r²SCAN": 0.93, "HSE06": 0.88, "DD-PBE0": 0.55, "HISS": 0.61, "HSE06, relaxed": 0.86}, {"member": "cell 3, site 135 (In2Ga)", "r²SCAN": 0.63, "HSE06": 0.45, "DD-PBE0": 0.11, "HISS": 0.18, "HSE06, relaxed": 0.4}, {"member": "cell 4, site 73 (In2GaZn)", "note": "Its defect led to a lower form of the cell.", "r²SCAN": 0.99, "HSE06": 0.85, "DD-PBE0": 0.51, "HISS": 0.51, "HSE06, relaxed": 0.81}, {"member": "cell 5, site 86 (In4)", "r²SCAN": 0.68, "HSE06": 0.58, "DD-PBE0": 0.25, "HISS": 0.33, "HSE06, relaxed": 0.54}, {"member": "cell 6, site 148 (InZn2)", "r²SCAN": 0.99, "HSE06": 0.84, "DD-PBE0": 0.5, "HISS": 0.47, "HSE06, relaxed": 0.8}, {"member": "cell 7, site 103 (In4)", "r²SCAN": 1.01, "HSE06": 0.86, "DD-PBE0": 0.52, "HISS": 0.5, "HSE06, relaxed": 0.81}], "agreement": {"margin": 0.05, "all methods": {"on_each_member's_sign": {"agree": 7, "disagree": 0}, "on_each_pair's_order": {"agree": 14, "disagree": 3, "too_close_to_tell": 4}}, "HSE06 against r²SCAN": {"on_each_member's_sign": {"agree": 7, "disagree": 0}, "on_each_pair's_order": {"agree": 14, "disagree": 0, "too_close_to_tell": 7}, "mean_difference": -0.131, "mean_absolute_difference_as_percent_of_the_mean_size": 14.2, "mean_absolute_difference_in_changes_between_members_as_percent_of_their_mean_size": 19.6}, "DD-PBE0 against r²SCAN": {"on_each_member's_sign": {"agree": 7, "disagree": 0}, "on_each_pair's_order": {"agree": 14, "disagree": 0, "too_close_to_tell": 7}, "mean_difference": -0.469, "mean_absolute_difference_as_percent_of_the_mean_size": 50.7, "mean_absolute_difference_in_changes_between_members_as_percent_of_their_mean_size": 21.6}, "HISS against r²SCAN": {"on_each_member's_sign": {"agree": 7, "disagree": 0}, "on_each_pair's_order": {"agree": 14, "disagree": 3, "too_close_to_tell": 4}, "mean_difference": -0.45, "mean_absolute_difference_as_percent_of_the_mean_size": 48.7, "mean_absolute_difference_in_changes_between_members_as_percent_of_their_mean_size": 39.2}, "HSE06, relaxed against r²SCAN": {"on_each_member's_sign": {"agree": 7, "disagree": 0}, "on_each_pair's_order": {"agree": 14, "disagree": 1, "too_close_to_tell": 6}, "mean_difference": -0.171, "mean_absolute_difference_as_percent_of_the_mean_size": 18.5, "mean_absolute_difference_in_changes_between_members_as_percent_of_their_mean_size": 23.9}}}, {"quantity": "the formation energy at charge +2, in eV", "methods_and_checks": ["Plane-wave PAW DFT, in periodic amorphous cells of about 72 metal atoms that a learned potential quenched and r²SCAN relaxed. r²SCAN found the structures, and the hybrids are single points there. DD-PBE0 has 1/ε∞ of exact exchange, and HISS is a double range-separated hybrid. \"HSE06, relaxed\" is no single point, but has each structure converged again in HSE06. At each charge DFT relaxed starting structures about the site, and for a full shell that stayed there a learned potential proposed more. The lowest form at the site was taken, which needn't be the lowest in the cell. Where hops were searched, it then settled, step by step, into any lower minimum that it reaches with its electrons kept, either over less than 0.2 eV or, if that minimum is no hop away, by a way no higher than its lowest hop. Values are for the settled form unless they say otherwise. At charge 0 only forms with both H on metals were searched, and others may lie lower. At +2, which was searched less widely, the pair is H₂, or one H on metal with a hydroxyl near it. A formation energy has the Fermi level at the conduction edge, counts O from ½O₂ and H from ½H₂ at rest, and has Kumagai and Oba's correction for a charge's images. A level (q/q′) is the Fermi level at which those charges tie. Levels are counted from the same method's conduction edge in the perfect cell, with its atoms at rest, so a negative one is in the gap and a positive one in the band. A site that has no such form, as one that traps nothing, has no value. From each method's conduction edge, 29 levels lay on average 0.57 eV higher in r²SCAN than in the RPA with G₀W₀'s edge, and 0.40 higher in HSE06 (19 and 14% of G₀W₀'s gap). DD-PBE0's and HISS's differed from the RPA's by 2 and 5% of it (root mean squares), though their gaps are 17% wider. In a larger sample r²SCAN's offset from the RPA was about 60% greater in Ga₂O₃ than in In-rich films, and HSE06's 35% (from seven and eight levels), so both probably understate a fall in levels with Ga. Shallow forms may ionise in a larger cell, and are commonest in films with little Ga. We found no measured thermodynamic level or formation energy of this defect in an amorphous film, so those and their trends with composition are unchecked. HSE06's gap of amorphous InGaZnO₄ is 21% under measured ones, and DD-PBE0's and HISS's are 8 to 9% over."], "members": [{"member": "cell 1, site 154 (InGaZn2)", "r²SCAN": 1.31, "HSE06": 1.58, "DD-PBE0": 2.27, "HISS": 2.58, "HSE06, relaxed": 1.62}, {"member": "cell 2, site 145 (In2Ga)", "r²SCAN": 1.64, "HSE06": 1.57, "DD-PBE0": 2.24, "HISS": 2.35, "HSE06, relaxed": 1.65}, {"member": "cell 3, site 135 (In2Ga)", "r²SCAN": 1.84, "HSE06": 1.9, "DD-PBE0": 2.58, "HISS": 2.64, "HSE06, relaxed": 1.97}, {"member": "cell 4, site 73 (In2GaZn)", "note": "Its defect led to a lower form of the cell.", "r²SCAN": 1.91, "HSE06": 2.03, "DD-PBE0": 2.71, "HISS": 2.94, "HSE06, relaxed": 2.1}, {"member": "cell 5, site 86 (In4)", "r²SCAN": 2.71, "HSE06": 2.88, "DD-PBE0": 3.57, "HISS": 3.79, "HSE06, relaxed": 2.94}, {"member": "cell 6, site 148 (InZn2)", "r²SCAN": 2.2, "HSE06": 2.32, "DD-PBE0": 3.01, "HISS": 3.24, "HSE06, relaxed": 2.39}, {"member": "cell 7, site 103 (In4)", "r²SCAN": 2.24, "HSE06": 2.26, "DD-PBE0": 2.94, "HISS": 3.13, "HSE06, relaxed": 2.37}], "agreement": {"margin": 0.05, "all methods": {"on_each_member's_sign": {"agree": 7, "disagree": 0}, "on_each_pair's_order": {"agree": 19, "disagree": 1, "too_close_to_tell": 1}}, "HSE06 against r²SCAN": {"on_each_member's_sign": {"agree": 7, "disagree": 0}, "on_each_pair's_order": {"agree": 19, "disagree": 0, "too_close_to_tell": 2}, "mean_difference": 0.0986, "mean_absolute_difference_as_percent_of_the_mean_size": 6.0, "mean_absolute_difference_in_changes_between_members_as_percent_of_their_mean_size": 24.0}, "DD-PBE0 against r²SCAN": {"on_each_member's_sign": {"agree": 7, "disagree": 0}, "on_each_pair's_order": {"agree": 19, "disagree": 0, "too_close_to_tell": 2}, "mean_difference": 0.781, "mean_absolute_difference_as_percent_of_the_mean_size": 39.5, "mean_absolute_difference_in_changes_between_members_as_percent_of_their_mean_size": 25.5}, "HISS against r²SCAN": {"on_each_member's_sign": {"agree": 7, "disagree": 0}, "on_each_pair's_order": {"agree": 19, "disagree": 1, "too_close_to_tell": 1}, "mean_difference": 0.974, "mean_absolute_difference_as_percent_of_the_mean_size": 49.2, "mean_absolute_difference_in_changes_between_members_as_percent_of_their_mean_size": 41.5}, "HSE06, relaxed against r²SCAN": {"on_each_member's_sign": {"agree": 7, "disagree": 0}, "on_each_pair's_order": {"agree": 19, "disagree": 0, "too_close_to_tell": 2}, "mean_difference": 0.17, "mean_absolute_difference_as_percent_of_the_mean_size": 8.6, "mean_absolute_difference_in_changes_between_members_as_percent_of_their_mean_size": 20.1}}}, {"quantity": "the formation energy at charge 0, in eV", "methods_and_checks": ["Plane-wave PAW DFT, in periodic amorphous cells of about 72 metal atoms that a learned potential quenched and r²SCAN relaxed. r²SCAN found the structures, and the hybrids are single points there. DD-PBE0 has 1/ε∞ of exact exchange, and HISS is a double range-separated hybrid. \"HSE06, relaxed\" is no single point, but has each structure converged again in HSE06. At each charge DFT relaxed starting structures about the site, and for a full shell that stayed there a learned potential proposed more. The lowest form at the site was taken, which needn't be the lowest in the cell. Where hops were searched, it then settled, step by step, into any lower minimum that it reaches with its electrons kept, either over less than 0.2 eV or, if that minimum is no hop away, by a way no higher than its lowest hop. Values are for the settled form unless they say otherwise. At charge 0 only forms with both H on metals were searched, and others may lie lower. At +2, which was searched less widely, the pair is H₂, or one H on metal with a hydroxyl near it. A formation energy has the Fermi level at the conduction edge, counts O from ½O₂ and H from ½H₂ at rest, and has Kumagai and Oba's correction for a charge's images. A level (q/q′) is the Fermi level at which those charges tie. Levels are counted from the same method's conduction edge in the perfect cell, with its atoms at rest, so a negative one is in the gap and a positive one in the band. A site that has no such form, as one that traps nothing, has no value. From each method's conduction edge, 29 levels lay on average 0.57 eV higher in r²SCAN than in the RPA with G₀W₀'s edge, and 0.40 higher in HSE06 (19 and 14% of G₀W₀'s gap). DD-PBE0's and HISS's differed from the RPA's by 2 and 5% of it (root mean squares), though their gaps are 17% wider. In a larger sample r²SCAN's offset from the RPA was about 60% greater in Ga₂O₃ than in In-rich films, and HSE06's 35% (from seven and eight levels), so both probably understate a fall in levels with Ga. Shallow forms may ionise in a larger cell, and are commonest in films with little Ga. We found no measured thermodynamic level or formation energy of this defect in an amorphous film, so those and their trends with composition are unchecked. HSE06's gap of amorphous InGaZnO₄ is 21% under measured ones, and DD-PBE0's and HISS's are 8 to 9% over."], "members": [{"member": "cell 1, site 154 (InGaZn2)", "r²SCAN": 3.79, "HSE06": 3.76, "DD-PBE0": 3.76, "HISS": 4.02, "HSE06, relaxed": 3.73}, {"member": "cell 2, site 145 (In2Ga)", "r²SCAN": 3.5, "HSE06": 3.33, "DD-PBE0": 3.34, "HISS": 3.58, "HSE06, relaxed": 3.37}, {"member": "cell 3, site 135 (In2Ga)", "r²SCAN": 3.61, "HSE06": 3.44, "DD-PBE0": 3.44, "HISS": 3.57, "HSE06, relaxed": 3.44}, {"member": "cell 4, site 73 (In2GaZn)", "note": "Its defect led to a lower form of the cell.", "r²SCAN": 4.33, "HSE06": 4.36, "DD-PBE0": 4.38, "HISS": 4.82, "HSE06, relaxed": 4.34}, {"member": "cell 5, site 86 (In4)", "r²SCAN": 4.06, "HSE06": 4.04, "DD-PBE0": 4.06, "HISS": 4.44, "HSE06, relaxed": 4.01}, {"member": "cell 6, site 148 (InZn2)", "r²SCAN": 4.18, "HSE06": 4.01, "DD-PBE0": 4.01, "HISS": 4.17, "HSE06, relaxed": 3.99}, {"member": "cell 7, site 103 (In4)", "r²SCAN": 4.27, "HSE06": 3.97, "DD-PBE0": 3.97, "HISS": 4.13, "HSE06, relaxed": 3.99}], "agreement": {"margin": 0.05, "all methods": {"on_each_member's_sign": {"agree": 7, "disagree": 0}, "on_each_pair's_order": {"agree": 17, "disagree": 2, "too_close_to_tell": 2}}, "HSE06 against r²SCAN": {"on_each_member's_sign": {"agree": 7, "disagree": 0}, "on_each_pair's_order": {"agree": 18, "disagree": 1, "too_close_to_tell": 2}, "mean_difference": -0.119, "mean_absolute_difference_as_percent_of_the_mean_size": 3.2, "mean_absolute_difference_in_changes_between_members_as_percent_of_their_mean_size": 34.0}, "DD-PBE0 against r²SCAN": {"on_each_member's_sign": {"agree": 7, "disagree": 0}, "on_each_pair's_order": {"agree": 18, "disagree": 1, "too_close_to_tell": 2}, "mean_difference": -0.111, "mean_absolute_difference_as_percent_of_the_mean_size": 3.2, "mean_absolute_difference_in_changes_between_members_as_percent_of_their_mean_size": 36.4}, "HISS against r²SCAN": {"on_each_member's_sign": {"agree": 7, "disagree": 0}, "on_each_pair's_order": {"agree": 17, "disagree": 2, "too_close_to_tell": 2}, "mean_difference": 0.141, "mean_absolute_difference_as_percent_of_the_mean_size": 4.9, "mean_absolute_difference_in_changes_between_members_as_percent_of_their_mean_size": 70.7}, "HSE06, relaxed against r²SCAN": {"on_each_member's_sign": {"agree": 7, "disagree": 0}, "on_each_pair's_order": {"agree": 18, "disagree": 0, "too_close_to_tell": 3}, "mean_difference": -0.124, "mean_absolute_difference_as_percent_of_the_mean_size": 3.2, "mean_absolute_difference_in_changes_between_members_as_percent_of_their_mean_size": 30.0}}}, {"quantity": "the barrier of the lowest hop found at charge 0 (H moves among the metals), in eV", "methods_and_checks": ["Plane-wave PAW DFT, in periodic amorphous cells of about 72 metal atoms that a learned potential quenched and r²SCAN relaxed. r²SCAN found the structures, and the hybrids are single points there. DD-PBE0 has 1/ε∞ of exact exchange, and HISS is a double range-separated hybrid. \"HSE06, relaxed\" is no single point, but has each structure converged again in HSE06. At each charge DFT relaxed starting structures about the site, and for a full shell that stayed there a learned potential proposed more. The lowest form at the site was taken, which needn't be the lowest in the cell. Where hops were searched, it then settled, step by step, into any lower minimum that it reaches with its electrons kept, either over less than 0.2 eV or, if that minimum is no hop away, by a way no higher than its lowest hop. Values are for the settled form unless they say otherwise. At charge 0 only forms with both H on metals were searched, and others may lie lower. At +2, which was searched less widely, the pair is H₂, or one H on metal with a hydroxyl near it. A hop moves an O or H by over 1.5 Å to another site, or changes what an H is bonded to. It keeps any trapped electrons at every minimum and saddle on its way, and in r²SCAN has a barrier back of at least 0.15 eV. Its barrier is r²SCAN's highest saddle over the start, with no zero-point energy or correction for images. Where it has several, those within 0.1 eV of that one were tested too, and some lower ones, as where its prefactor is large. Its rate adds the waiting time over any of them that lengthens the wait by a quarter or more in some method. An untested one may still be the slowest. A rate is along that one way, and counts no time in any minimum but the start. A hop's end may fall further. A single hop may be undone, so these aren't the activation energies of diffusion. A hop is a site's lowest of its sort in r²SCAN, even where the defect would sooner ionise. A site has no value where none of that sort was converged, and may have none where its search suggests a lower one, so those that have one needn't be typical. Nor has it one in a method in which the hop is shallow, with a filled level at its start or a counted saddle over the conduction edge or within 0.3 eV of it. Against the RPA at the same structures, 36 barriers of defects with H were on average 12% lower in r²SCAN, and 7 to 8% in HSE06 and DD-PBE0, while HISS's scattered by 12%. For 24 of bare vacancies, the root mean square difference was 5% in HSE06 and DD-PBE0, 10% in r²SCAN and 14% in HISS. Converged again in cells eight times as large, in r²SCAN at the lower cutoff, 61 barriers moved by 0.10 eV (root mean square; 12% of their mean), and most where the defect rearranges the film widely. Nine more had saddles whose filled level lay over r²SCAN's conduction edge or within 0.3 eV of it, and at least four of those ionised. Even with their electrons kept at the defect, the nine fell by 25% on average (17% in HSE06 at those structures), and two by over 75%. We found no measured barrier or rate that is known to be this defect's, so these values are unchecked. Models of films' anneals and transistors' drift that were built on like calculations have missed their tests against measurements."], "members": [{"member": "cell 1, site 154 (InGaZn2)", "r²SCAN": 0.8, "HSE06": 0.71, "DD-PBE0": 0.71, "HISS": 0.62, "HSE06, relaxed": 0.73}, {"member": "cell 3, site 135 (In2Ga)", "r²SCAN": 0.41, "HSE06": 0.36, "DD-PBE0": 0.36, "HISS": 0.34, "HSE06, relaxed": 0.36}, {"member": "cell 4, site 73 (In2GaZn)", "note": "Its defect led to a lower form of the cell.", "r²SCAN": 0.47, "HSE06": 0.44, "DD-PBE0": 0.44, "HISS": 0.43, "HSE06, relaxed": 0.45}, {"member": "cell 5, site 86 (In4)", "r²SCAN": 1.14, "HSE06": 0.92, "DD-PBE0": 0.9, "HISS": 0.72, "HSE06, relaxed": 0.94}, {"member": "cell 6, site 148 (InZn2)", "r²SCAN": 0.57, "HSE06": 0.66, "DD-PBE0": 0.68, "HISS": 0.87, "HSE06, relaxed": 0.68}, {"member": "cell 7, site 103 (In4)", "note": "In r²SCAN it would probably ionise first.", "r²SCAN": 0.6, "HSE06": 0.55, "DD-PBE0": 0.54, "HISS": 0.45}], "agreement": {"margin": 0.05, "all methods": {"on_each_member's_sign": {"agree": 6, "disagree": 0}, "on_each_pair's_order": {"agree": 11, "disagree": 2, "too_close_to_tell": 2}}, "HSE06 against r²SCAN": {"on_each_member's_sign": {"agree": 6, "disagree": 0}, "on_each_pair's_order": {"agree": 13, "disagree": 0, "too_close_to_tell": 2}, "mean_difference": -0.0583, "mean_absolute_difference_as_percent_of_the_mean_size": 13.3, "mean_absolute_difference_in_changes_between_members_as_percent_of_their_mean_size": 37.0}, "DD-PBE0 against r²SCAN": {"on_each_member's_sign": {"agree": 6, "disagree": 0}, "on_each_pair's_order": {"agree": 13, "disagree": 0, "too_close_to_tell": 2}, "mean_difference": -0.06, "mean_absolute_difference_as_percent_of_the_mean_size": 14.5, "mean_absolute_difference_in_changes_between_members_as_percent_of_their_mean_size": 41.5}, "HISS against r²SCAN": {"on_each_member's_sign": {"agree": 6, "disagree": 0}, "on_each_pair's_order": {"agree": 11, "disagree": 2, "too_close_to_tell": 2}, "mean_difference": -0.0933, "mean_absolute_difference_as_percent_of_the_mean_size": 29.1, "mean_absolute_difference_in_changes_between_members_as_percent_of_their_mean_size": 87.8}, "HSE06, relaxed against r²SCAN": {"on_each_member's_sign": {"agree": 5, "disagree": 0}, "on_each_pair's_order": {"agree": 9, "disagree": 0, "too_close_to_tell": 1}, "mean_difference": -0.046, "mean_absolute_difference_as_percent_of_the_mean_size": 13.3, "mean_absolute_difference_in_changes_between_members_as_percent_of_their_mean_size": 37.4}}}, {"quantity": "the barrier of the lowest hop found at charge 0 (from two H on metals to H₂), in eV", "methods_and_checks": ["Plane-wave PAW DFT, in periodic amorphous cells of about 72 metal atoms that a learned potential quenched and r²SCAN relaxed. r²SCAN found the structures, and the hybrids are single points there. DD-PBE0 has 1/ε∞ of exact exchange, and HISS is a double range-separated hybrid. \"HSE06, relaxed\" is no single point, but has each structure converged again in HSE06. At each charge DFT relaxed starting structures about the site, and for a full shell that stayed there a learned potential proposed more. The lowest form at the site was taken, which needn't be the lowest in the cell. Where hops were searched, it then settled, step by step, into any lower minimum that it reaches with its electrons kept, either over less than 0.2 eV or, if that minimum is no hop away, by a way no higher than its lowest hop. Values are for the settled form unless they say otherwise. At charge 0 only forms with both H on metals were searched, and others may lie lower. At +2, which was searched less widely, the pair is H₂, or one H on metal with a hydroxyl near it. A hop moves an O or H by over 1.5 Å to another site, or changes what an H is bonded to. It keeps any trapped electrons at every minimum and saddle on its way, and in r²SCAN has a barrier back of at least 0.15 eV. Its barrier is r²SCAN's highest saddle over the start, with no zero-point energy or correction for images. Where it has several, those within 0.1 eV of that one were tested too, and some lower ones, as where its prefactor is large. Its rate adds the waiting time over any of them that lengthens the wait by a quarter or more in some method. An untested one may still be the slowest. A rate is along that one way, and counts no time in any minimum but the start. A hop's end may fall further. A single hop may be undone, so these aren't the activation energies of diffusion. A hop is a site's lowest of its sort in r²SCAN, even where the defect would sooner ionise. A site has no value where none of that sort was converged, and may have none where its search suggests a lower one, so those that have one needn't be typical. Nor has it one in a method in which the hop is shallow, with a filled level at its start or a counted saddle over the conduction edge or within 0.3 eV of it. Against the RPA at the same structures, 36 barriers of defects with H were on average 12% lower in r²SCAN, and 7 to 8% in HSE06 and DD-PBE0, while HISS's scattered by 12%. For 24 of bare vacancies, the root mean square difference was 5% in HSE06 and DD-PBE0, 10% in r²SCAN and 14% in HISS. Converged again in cells eight times as large, in r²SCAN at the lower cutoff, 61 barriers moved by 0.10 eV (root mean square; 12% of their mean), and most where the defect rearranges the film widely. Nine more had saddles whose filled level lay over r²SCAN's conduction edge or within 0.3 eV of it, and at least four of those ionised. Even with their electrons kept at the defect, the nine fell by 25% on average (17% in HSE06 at those structures), and two by over 75%. We found no measured barrier or rate that is known to be this defect's, so these values are unchecked. Models of films' anneals and transistors' drift that were built on like calculations have missed their tests against measurements."], "members": [{"member": "cell 1, site 154 (InGaZn2)", "HSE06": 1.38, "DD-PBE0": 1.42, "HISS": 1.63, "HSE06, relaxed": 1.39}, {"member": "cell 4, site 73 (In2GaZn)", "note": "Its defect led to a lower form of the cell.", "r²SCAN": 1.03, "HSE06": 0.96, "DD-PBE0": 0.97, "HISS": 0.9, "HSE06, relaxed": 0.96}, {"member": "cell 5, site 86 (In4)", "HSE06": 1.21, "DD-PBE0": 1.21, "HISS": 1.12, "HSE06, relaxed": 1.22}, {"member": "cell 6, site 148 (InZn2)", "HSE06": 1.03, "DD-PBE0": 1.06, "HISS": 1.3, "HSE06, relaxed": 1.04}], "agreement": {"margin": 0.05, "all methods": {"on_each_member's_sign": {"agree": 4, "disagree": 0}, "on_each_pair's_order": {"agree": 5, "disagree": 1}}, "DD-PBE0 against HSE06": {"on_each_member's_sign": {"agree": 4, "disagree": 0}, "on_each_pair's_order": {"agree": 6, "disagree": 0}, "mean_difference": 0.02, "mean_absolute_difference_as_percent_of_the_mean_size": 1.7, "mean_absolute_difference_in_changes_between_members_as_percent_of_their_mean_size": 9.7}, "HISS against HSE06": {"on_each_member's_sign": {"agree": 4, "disagree": 0}, "on_each_pair's_order": {"agree": 5, "disagree": 1}, "mean_difference": 0.0925, "mean_absolute_difference_as_percent_of_the_mean_size": 14.6, "mean_absolute_difference_in_changes_between_members_as_percent_of_their_mean_size": 96.5}, "HSE06, relaxed against HSE06": {"on_each_member's_sign": {"agree": 4, "disagree": 0}, "on_each_pair's_order": {"agree": 6, "disagree": 0}, "mean_difference": 0.0075, "mean_absolute_difference_as_percent_of_the_mean_size": 0.7, "mean_absolute_difference_in_changes_between_members_as_percent_of_their_mean_size": 2.1}}}, {"quantity": "the barrier of the lowest hop found at charge 0 (from two H on metals to one H on metal and a hydroxyl), in eV", "methods_and_checks": ["Plane-wave PAW DFT, in periodic amorphous cells of about 72 metal atoms that a learned potential quenched and r²SCAN relaxed. r²SCAN found the structures, and the hybrids are single points there. DD-PBE0 has 1/ε∞ of exact exchange, and HISS is a double range-separated hybrid. \"HSE06, relaxed\" is no single point, but has each structure converged again in HSE06. At each charge DFT relaxed starting structures about the site, and for a full shell that stayed there a learned potential proposed more. The lowest form at the site was taken, which needn't be the lowest in the cell. Where hops were searched, it then settled, step by step, into any lower minimum that it reaches with its electrons kept, either over less than 0.2 eV or, if that minimum is no hop away, by a way no higher than its lowest hop. Values are for the settled form unless they say otherwise. At charge 0 only forms with both H on metals were searched, and others may lie lower. At +2, which was searched less widely, the pair is H₂, or one H on metal with a hydroxyl near it. A hop moves an O or H by over 1.5 Å to another site, or changes what an H is bonded to. It keeps any trapped electrons at every minimum and saddle on its way, and in r²SCAN has a barrier back of at least 0.15 eV. Its barrier is r²SCAN's highest saddle over the start, with no zero-point energy or correction for images. Where it has several, those within 0.1 eV of that one were tested too, and some lower ones, as where its prefactor is large. Its rate adds the waiting time over any of them that lengthens the wait by a quarter or more in some method. An untested one may still be the slowest. A rate is along that one way, and counts no time in any minimum but the start. A hop's end may fall further. A single hop may be undone, so these aren't the activation energies of diffusion. A hop is a site's lowest of its sort in r²SCAN, even where the defect would sooner ionise. A site has no value where none of that sort was converged, and may have none where its search suggests a lower one, so those that have one needn't be typical. Nor has it one in a method in which the hop is shallow, with a filled level at its start or a counted saddle over the conduction edge or within 0.3 eV of it. Against the RPA at the same structures, 36 barriers of defects with H were on average 12% lower in r²SCAN, and 7 to 8% in HSE06 and DD-PBE0, while HISS's scattered by 12%. For 24 of bare vacancies, the root mean square difference was 5% in HSE06 and DD-PBE0, 10% in r²SCAN and 14% in HISS. Converged again in cells eight times as large, in r²SCAN at the lower cutoff, 61 barriers moved by 0.10 eV (root mean square; 12% of their mean), and most where the defect rearranges the film widely. Nine more had saddles whose filled level lay over r²SCAN's conduction edge or within 0.3 eV of it, and at least four of those ionised. Even with their electrons kept at the defect, the nine fell by 25% on average (17% in HSE06 at those structures), and two by over 75%. We found no measured barrier or rate that is known to be this defect's, so these values are unchecked. Models of films' anneals and transistors' drift that were built on like calculations have missed their tests against measurements."], "members": [{"member": "cell 1, site 154 (InGaZn2)", "HSE06": 1.27, "DD-PBE0": 1.29, "HISS": 1.33, "HSE06, relaxed": 1.29}, {"member": "cell 3, site 135 (In2Ga)", "r²SCAN": 0.65, "HSE06": 0.7, "DD-PBE0": 0.72, "HISS": 0.92, "HSE06, relaxed": 0.71}, {"member": "cell 4, site 73 (In2GaZn)", "note": "Its defect led to a lower form of the cell.", "r²SCAN": 1.34, "HSE06": 1.25, "DD-PBE0": 1.26, "HISS": 1.27, "HSE06, relaxed": 1.27}, {"member": "cell 5, site 86 (In4)", "HSE06": 0.97, "DD-PBE0": 1.0, "HISS": 1.25, "HSE06, relaxed": 0.97}, {"member": "cell 6, site 148 (InZn2)", "r²SCAN": 1.24, "HSE06": 1.38, "DD-PBE0": 1.41, "HISS": 1.67, "HSE06, relaxed": 1.39}, {"member": "cell 7, site 103 (In4)", "note": "In r²SCAN it would probably ionise first.", "r²SCAN": 1.37, "HSE06": 1.37, "DD-PBE0": 1.38, "HISS": 1.5, "HSE06, relaxed": 1.37}], "agreement": {"margin": 0.05, "all methods": {"on_each_member's_sign": {"agree": 6, "disagree": 0}, "on_each_pair's_order": {"agree": 10, "disagree": 2, "too_close_to_tell": 3}}, "DD-PBE0 against HSE06": {"on_each_member's_sign": {"agree": 6, "disagree": 0}, "on_each_pair's_order": {"agree": 13, "disagree": 0, "too_close_to_tell": 2}, "mean_difference": 0.02, "mean_absolute_difference_as_percent_of_the_mean_size": 1.7, "mean_absolute_difference_in_changes_between_members_as_percent_of_their_mean_size": 3.5}, "HISS against HSE06": {"on_each_member's_sign": {"agree": 6, "disagree": 0}, "on_each_pair's_order": {"agree": 12, "disagree": 0, "too_close_to_tell": 3}, "mean_difference": 0.167, "mean_absolute_difference_as_percent_of_the_mean_size": 14.4, "mean_absolute_difference_in_changes_between_members_as_percent_of_their_mean_size": 45.5}, "HSE06, relaxed against HSE06": {"on_each_member's_sign": {"agree": 6, "disagree": 0}, "on_each_pair's_order": {"agree": 13, "disagree": 0, "too_close_to_tell": 2}, "mean_difference": 0.01, "mean_absolute_difference_as_percent_of_the_mean_size": 0.9, "mean_absolute_difference_in_changes_between_members_as_percent_of_their_mean_size": 3.5}, "r²SCAN against HSE06": {"on_each_member's_sign": {"agree": 4, "disagree": 0}, "on_each_pair's_order": {"agree": 3, "disagree": 1, "too_close_to_tell": 2}, "mean_difference": -0.025, "mean_absolute_difference_as_percent_of_the_mean_size": 6.0, "mean_absolute_difference_in_changes_between_members_as_percent_of_their_mean_size": 34.3}}}, {"quantity": "the energy of filling the same site's vacancy from H₂, from charge 0 to 0, for each H and with electrons at the conduction edge, in eV", "methods_and_checks": ["Plane-wave PAW DFT, in periodic amorphous cells of about 72 metal atoms that a learned potential quenched and r²SCAN relaxed. r²SCAN found the structures, and the hybrids are single points there. DD-PBE0 has 1/ε∞ of exact exchange, and HISS is a double range-separated hybrid. \"HSE06, relaxed\" is no single point, but has each structure converged again in HSE06. At each charge DFT relaxed starting structures about the site, and for a full shell that stayed there a learned potential proposed more. The lowest form at the site was taken, which needn't be the lowest in the cell. Where hops were searched, it then settled, step by step, into any lower minimum that it reaches with its electrons kept, either over less than 0.2 eV or, if that minimum is no hop away, by a way no higher than its lowest hop. Values are for the settled form unless they say otherwise. At charge 0 only forms with both H on metals were searched, and others may lie lower. At +2, which was searched less widely, the pair is H₂, or one H on metal with a hydroxyl near it. A formation energy has the Fermi level at the conduction edge, counts O from ½O₂ and H from ½H₂ at rest, and has Kumagai and Oba's correction for a charge's images. A level (q/q′) is the Fermi level at which those charges tie. Levels are counted from the same method's conduction edge in the perfect cell, with its atoms at rest, so a negative one is in the gap and a positive one in the band. A site that has no such form, as one that traps nothing, has no value. From each method's conduction edge, 29 levels lay on average 0.57 eV higher in r²SCAN than in the RPA with G₀W₀'s edge, and 0.40 higher in HSE06 (19 and 14% of G₀W₀'s gap). DD-PBE0's and HISS's differed from the RPA's by 2 and 5% of it (root mean squares), though their gaps are 17% wider. In a larger sample r²SCAN's offset from the RPA was about 60% greater in Ga₂O₃ than in In-rich films, and HSE06's 35% (from seven and eight levels), so both probably understate a fall in levels with Ga. Shallow forms may ionise in a larger cell, and are commonest in films with little Ga. We found no measured thermodynamic level or formation energy of this defect in an amorphous film, so those and their trends with composition are unchecked. HSE06's gap of amorphous InGaZnO₄ is 21% under measured ones, and DD-PBE0's and HISS's are 8 to 9% over."], "members": [{"member": "cell 2, site 145 (In2Ga)", "note": "The bare vacancy is shallow in r²SCAN.", "r²SCAN": 0.09, "HSE06": 0.17, "DD-PBE0": 0.16, "HISS": 0.13, "HSE06, relaxed": 0.18}, {"member": "cell 3, site 135 (In2Ga)", "r²SCAN": 0.11, "HSE06": 0.14, "DD-PBE0": 0.13, "HISS": 0.01, "HSE06, relaxed": 0.14}, {"member": "cell 4, site 73 (In2GaZn)", "note": "Its defect led to a lower form of the cell.", "r²SCAN": 0.64, "HSE06": 0.82, "DD-PBE0": 0.82, "HISS": 0.86, "HSE06, relaxed": 0.81}, {"member": "cell 5, site 86 (In4)", "r²SCAN": 0.2, "HSE06": 0.31, "DD-PBE0": 0.3, "HISS": 0.29, "HSE06, relaxed": 0.31}, {"member": "cell 6, site 148 (InZn2)", "r²SCAN": 0.35, "HSE06": 0.36, "DD-PBE0": 0.34, "HISS": 0.21, "HSE06, relaxed": 0.35}, {"member": "cell 7, site 103 (In4)", "r²SCAN": 0.14, "HSE06": 0.17, "DD-PBE0": 0.14, "HISS": 0.02, "HSE06, relaxed": 0.17}], "agreement": {"margin": 0.05, "all methods": {"on_each_member's_sign": {"agree": 4, "disagree": 0, "too_close_to_tell": 2}, "on_each_pair's_order": {"agree": 11, "disagree": 1, "too_close_to_tell": 3}}, "HSE06 against r²SCAN": {"on_each_member's_sign": {"agree": 6, "disagree": 0}, "on_each_pair's_order": {"agree": 11, "disagree": 0, "too_close_to_tell": 4}, "mean_difference": 0.0733, "mean_absolute_difference_as_percent_of_the_mean_size": 28.8, "mean_absolute_difference_in_changes_between_members_as_percent_of_their_mean_size": 32.3}, "DD-PBE0 against r²SCAN": {"on_each_member's_sign": {"agree": 6, "disagree": 0}, "on_each_pair's_order": {"agree": 11, "disagree": 0, "too_close_to_tell": 4}, "mean_difference": 0.06, "mean_absolute_difference_as_percent_of_the_mean_size": 24.8, "mean_absolute_difference_in_changes_between_members_as_percent_of_their_mean_size": 36.8}, "HISS against r²SCAN": {"on_each_member's_sign": {"agree": 4, "disagree": 0, "too_close_to_tell": 2}, "on_each_pair's_order": {"agree": 11, "disagree": 1, "too_close_to_tell": 3}, "mean_difference": -0.00167, "mean_absolute_difference_as_percent_of_the_mean_size": 46.4, "mean_absolute_difference_in_changes_between_members_as_percent_of_their_mean_size": 72.8}, "HSE06, relaxed against r²SCAN": {"on_each_member's_sign": {"agree": 6, "disagree": 0}, "on_each_pair's_order": {"agree": 11, "disagree": 0, "too_close_to_tell": 4}, "mean_difference": 0.0717, "mean_absolute_difference_as_percent_of_the_mean_size": 28.1, "mean_absolute_difference_in_changes_between_members_as_percent_of_their_mean_size": 32.6}}}, {"quantity": "the energy of filling the same site's vacancy from H₂, from charge +2 to 0, for each H and with electrons at the conduction edge, in eV", "methods_and_checks": ["Plane-wave PAW DFT, in periodic amorphous cells of about 72 metal atoms that a learned potential quenched and r²SCAN relaxed. r²SCAN found the structures, and the hybrids are single points there. DD-PBE0 has 1/ε∞ of exact exchange, and HISS is a double range-separated hybrid. \"HSE06, relaxed\" is no single point, but has each structure converged again in HSE06. At each charge DFT relaxed starting structures about the site, and for a full shell that stayed there a learned potential proposed more. The lowest form at the site was taken, which needn't be the lowest in the cell. Where hops were searched, it then settled, step by step, into any lower minimum that it reaches with its electrons kept, either over less than 0.2 eV or, if that minimum is no hop away, by a way no higher than its lowest hop. Values are for the settled form unless they say otherwise. At charge 0 only forms with both H on metals were searched, and others may lie lower. At +2, which was searched less widely, the pair is H₂, or one H on metal with a hydroxyl near it. A formation energy has the Fermi level at the conduction edge, counts O from ½O₂ and H from ½H₂ at rest, and has Kumagai and Oba's correction for a charge's images. A level (q/q′) is the Fermi level at which those charges tie. Levels are counted from the same method's conduction edge in the perfect cell, with its atoms at rest, so a negative one is in the gap and a positive one in the band. A site that has no such form, as one that traps nothing, has no value. From each method's conduction edge, 29 levels lay on average 0.57 eV higher in r²SCAN than in the RPA with G₀W₀'s edge, and 0.40 higher in HSE06 (19 and 14% of G₀W₀'s gap). DD-PBE0's and HISS's differed from the RPA's by 2 and 5% of it (root mean squares), though their gaps are 17% wider. In a larger sample r²SCAN's offset from the RPA was about 60% greater in Ga₂O₃ than in In-rich films, and HSE06's 35% (from seven and eight levels), so both probably understate a fall in levels with Ga. Shallow forms may ionise in a larger cell, and are commonest in films with little Ga. We found no measured thermodynamic level or formation energy of this defect in an amorphous film, so those and their trends with composition are unchecked. HSE06's gap of amorphous InGaZnO₄ is 21% under measured ones, and DD-PBE0's and HISS's are 8 to 9% over."], "members": [{"member": "cell 2, site 145 (In2Ga)", "r²SCAN": 0.53, "HSE06": 0.41, "DD-PBE0": 0.07, "HISS": 0.01, "HSE06, relaxed": 0.39}, {"member": "cell 3, site 135 (In2Ga)", "r²SCAN": 0.43, "HSE06": 0.31, "DD-PBE0": -0.03, "HISS": -0.03, "HSE06, relaxed": 0.27}, {"member": "cell 4, site 73 (In2GaZn)", "note": "Its defect led to a lower form of the cell.", "r²SCAN": 0.75, "HSE06": 0.71, "DD-PBE0": 0.36, "HISS": 0.42, "HSE06, relaxed": 0.67}, {"member": "cell 5, site 86 (In4)", "r²SCAN": 0.11, "HSE06": -0.03, "DD-PBE0": -0.38, "HISS": -0.41, "HSE06, relaxed": -0.05}, {"member": "cell 6, site 148 (InZn2)", "r²SCAN": 0.37, "HSE06": 0.25, "DD-PBE0": -0.1, "HISS": -0.2, "HSE06, relaxed": 0.22}, {"member": "cell 7, site 103 (In4)", "r²SCAN": 0.55, "HSE06": 0.35, "DD-PBE0": 0.0, "HISS": -0.12, "HSE06, relaxed": 0.34}], "agreement": {"margin": 0.05, "all methods": {"on_each_member's_sign": {"agree": 1, "disagree": 3, "too_close_to_tell": 2}, "on_each_pair's_order": {"agree": 11, "disagree": 1, "too_close_to_tell": 3}}, "HSE06 against r²SCAN": {"on_each_member's_sign": {"agree": 5, "disagree": 0, "too_close_to_tell": 1}, "on_each_pair's_order": {"agree": 13, "disagree": 0, "too_close_to_tell": 2}, "mean_difference": -0.123, "mean_absolute_difference_as_percent_of_the_mean_size": 27.0, "mean_absolute_difference_in_changes_between_members_as_percent_of_their_mean_size": 22.4}, "DD-PBE0 against r²SCAN": {"on_each_member's_sign": {"agree": 2, "disagree": 2, "too_close_to_tell": 2}, "on_each_pair's_order": {"agree": 13, "disagree": 0, "too_close_to_tell": 2}, "mean_difference": -0.47, "mean_absolute_difference_as_percent_of_the_mean_size": 102.9, "mean_absolute_difference_in_changes_between_members_as_percent_of_their_mean_size": 23.4}, "HISS against r²SCAN": {"on_each_member's_sign": {"agree": 1, "disagree": 3, "too_close_to_tell": 2}, "on_each_pair's_order": {"agree": 12, "disagree": 1, "too_close_to_tell": 2}, "mean_difference": -0.512, "mean_absolute_difference_as_percent_of_the_mean_size": 112.0, "mean_absolute_difference_in_changes_between_members_as_percent_of_their_mean_size": 52.9}, "HSE06, relaxed against r²SCAN": {"on_each_member's_sign": {"agree": 5, "disagree": 0, "too_close_to_tell": 1}, "on_each_pair's_order": {"agree": 13, "disagree": 0, "too_close_to_tell": 2}, "mean_difference": -0.15, "mean_absolute_difference_as_percent_of_the_mean_size": 32.8, "mean_absolute_difference_in_changes_between_members_as_percent_of_their_mean_size": 18.8}}}]}